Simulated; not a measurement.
{"title": "Ga in place of In, by its depth in InP(111)A-2×2", "sort": "surface segregation", "process": "epitaxy on InP from the vapour, or its doping, pretreatment or contamination", "equation": "Ga (deep) + In (shallow) → Ga (shallow) + In (deep)", "surface": "InP(111)A-2×2: one In vacancy in each 2×2 unit. It is clean.", "series": [{"series": "surface segregation, as the face changes (dopant: Ga; its sublattice: cation sites; crystal: InP; cover: none)", "what_changes": "the face", "here": "(111)A-2×2"}, {"series": "surface segregation, as the dopant changes (its sublattice: cation sites; crystal: InP; face: (111)A-2×2; cover: none)", "what_changes": "the dopant", "here": "Ga"}], "method": {"slab": "The slab has 10 atomic layers, and was built at the bulk's r²SCAN+rVV10 lattice constants. Its lowest two layers are held, as is the underside's ending of H on three dangling bonds in four. The top's reconstruction and cover were chosen, and weren't tested against others. The dopant was relaxed from the lattice's sites. No other form, such as an interstitial, was searched for. For this record DFT relaxed all but the 33 held atoms of the slab's 126 (GaIn₅₆P₆₀H₉), in a periodic cell of 14.42 by 14.42 Å at 60° (1.80 nm²) that is 27.5 Å high.", "dft": "Plane-wave PAW DFT in our DFT code, with a cutoff of 510 eV (around which the plane waves fade out), a 2×2 mesh of k-points shifted from Γ by 0.5 and 0.5 of a step, Gaussian smearing of 0.02 eV and a dipole correction. Structures were converged on r²SCAN+rVV10's own forces, to 0.03 eV/Å unless a doubt says otherwise, by our optimiser, in which a learned potential only chooses the next point. Each energy is then a single point with a search for lower electronic states, magnetic ones included. The values in HSE06-D3(BJ), rev-vdW-DF2, RPBE and ωB97M-V are such single points on r²SCAN+rVV10's structures, and not those methods' own minima or saddles. RPBE has no dispersion term, so can put a state that dispersion binds, as it does a large adsorbed molecule, far too high.", "search": "Each slab was relaxed by DFT from the built lattice, with no search for rebuilt forms, so a lower form may exist."}, "known_errors": ["This sort of step missed our check against measurements. Against 6 measured segregation enthalpies on Si(001) and Ge(001), r²SCAN+rVV10 was off by 0.29 eV on average (53% of their mean size), and too low in 4. On the same structures the error was 0.30 eV (53%) in HSE06-D3(BJ), 0.26 eV (47%) in rev-vdW-DF2, 0.28 eV (51%) in RPBE. Of 9 differences over 0.3 eV between those cases, r²SCAN+rVV10 had the right sign in 8, and was off by 0.39 eV (72%) on average. The references are all one laboratory's, from growth that may not have reached equilibrium, and no compound was checked.", "On our structures, mostly of non-metals, VASP's single points repeated 133 of r²SCAN+rVV10's barriers to 0.008 eV on average (1% of their mean size), and 159 reaction energies to 0.012 eV (1%). A finer k-mesh moved such values by under 0.01 eV on average (under 1%), and by 0.17 eV at most.", "Segregation energies can depend more on the k-mesh than that average, where the dopant gives a carrier. A dopant can also give its carrier to the surface's own states, and its energy then needn't have levelled off by the deep reference's layer.", "Energies are electronic ones, extrapolated to no smearing, with no zero-point, thermal or entropy terms and no spin–orbit coupling. They hold for this slab and coverage, and the slab's size wasn't varied for this case."], "values": [{"quantity": "segregation energy to the top atomic layer", "definition": "The neutral slab's energy with the Ga atom there, less that with it in the fifth atomic layer, so it's negative where the shallower site is favoured. There is one Ga atom to 180 Å² of the face, so neither state is the dilute bulk's. Where a layer has several such sites, the lowest counts.", "eV": {"r²SCAN+rVV10": 0.05, "HSE06-D3(BJ)": 0.05, "rev-vdW-DF2": 0.07, "RPBE": 0.02, "ωB97M-V": 0.02}, "agreement": "The slab's 4 methods with dispersion agree on the sign, and span 0.05 eV."}, {"quantity": "segregation energy to the third atomic layer", "definition": "As for the value before, at this site.", "eV": {"r²SCAN+rVV10": -0.03, "HSE06-D3(BJ)": -0.03, "rev-vdW-DF2": -0.02, "RPBE": -0.03, "ωB97M-V": -0.02}, "agreement": "The slab's 4 methods with dispersion agree on the sign, and span 0.01 eV."}], "states": {"about": "All of these are r²SCAN+rVV10's, unless a key names another method. An atom's number is its place in the cell, and a bonded neighbour is any atom within about 1.3 times the sum of the covalent radii, which at a saddle can be a mere contact. A slab's gap and edges are those of the whole thin slab at its k-points, surface states and underside included, so they aren't the material's own. Those points omit Γ, so they can overstate even the slab's gap, and serve only to compare states. The dipole is the whole cell's, and is positive where its positive end is on top.", "each": [{"state": "Ga in the top atomic layer", "formula": "GaIn₅₆P₆₀H₉", "forms_relaxed_by_dft": 1, "bonded_neighbours_Å": {"Ga4": "P13 2.31, P17 2.31, P14 2.43"}, "bader_charges_e": {"Ga4": 0.77}, "gap_eV": {"r²SCAN+rVV10": 1.44, "HSE06-D3(BJ)": 1.82}, "band_edges_from_the_vacuum_eV": {"r²SCAN+rVV10": {"highest_filled": -4.52, "lowest_empty": -3.07}, "HSE06-D3(BJ)": {"highest_filled": -4.69, "lowest_empty": -2.87}}, "dipole_e_Å": 0.13, "positions_Å": "Ga4 9.78 4.16 21.11; P13 10.58 2.00 21.09; P14 7.36 4.16 21.04; P17 10.58 6.33 21.09"}, {"state": "Ga in the third atomic layer", "formula": "GaIn₅₆P₆₀H₉", "forms_relaxed_by_dft": 2, "bonded_neighbours_Å": {"Ga26": "P37 2.39, P38 2.39, P40 2.39, P14 2.40"}, "bader_charges_e": {"Ga26": 0.9}, "gap_eV": {"r²SCAN+rVV10": 1.47, "HSE06-D3(BJ)": 1.86}, "band_edges_from_the_vacuum_eV": {"r²SCAN+rVV10": {"highest_filled": -4.49, "lowest_empty": -3.02}, "HSE06-D3(BJ)": {"highest_filled": -4.66, "lowest_empty": -2.81}}, "dipole_e_Å": 0.17, "positions_Å": "P14 7.21 4.16 20.80; Ga26 7.21 4.16 18.40; P37 8.34 2.20 17.63; P38 4.95 4.16 17.63; P40 8.34 6.12 17.63"}, {"state": "Ga in the fifth atomic layer", "formula": "GaIn₅₆P₆₀H₉", "forms_relaxed_by_dft": 1, "bonded_neighbours_Å": {"Ga49": "P59 2.39, P37 2.39, P60 2.40, P63 2.40"}, "bader_charges_e": {"Ga49": 0.93}, "gap_eV": {"r²SCAN+rVV10": 1.48, "HSE06-D3(BJ)": 1.86}, "band_edges_from_the_vacuum_eV": {"r²SCAN+rVV10": {"highest_filled": -4.48, "lowest_empty": -3.01}, "HSE06-D3(BJ)": {"highest_filled": -4.66, "lowest_empty": -2.81}}, "dipole_e_Å": 0.16, "positions_Å": "P37 8.41 2.08 17.44; Ga49 8.40 2.09 15.05; P59 9.54 0.12 14.33; P60 6.15 2.08 14.24; P63 9.54 4.04 14.24"}]}, "run_times": ["r²SCAN+rVV10 relaxation in our DFT code, with the learned potential PET-MAD choosing the steps, 4 runs (126 atoms): 194 to 298 s each on 16 vCPUs (AMD EPYC).", "r²SCAN+rVV10 single point in our DFT code, with a search for lower electronic states, 4 runs (126 atoms): 249 to 302 s each on 16 vCPUs (AMD EPYC, Intel Xeon).", "rev-vdW-DF2 single point in our DFT code, with a search for lower electronic states, 3 runs (126 atoms): 271 to 304 s each on 16 vCPUs (Intel Xeon).", "RPBE single point in our DFT code, with a search for lower electronic states, 3 runs (126 atoms): 261 to 346 s each on 16 vCPUs (Intel Xeon).", "HSE06-D3(BJ) single point in our DFT code, with a search for lower electronic states (126 atoms): 678 s on 32 vCPUs (AMD EPYC).", "ωB97M-V single point in our DFT code, with a search for lower electronic states, 2 runs (126 atoms): 111 to 112 s each on one H100.", "HSE06-D3(BJ) single point in our DFT code, with a search for lower electronic states, 2 runs (126 atoms): 36 s each on one H100.", "ωB97M-V single point in our DFT code, with a search for lower electronic states (126 atoms): 3,716 s on 32 vCPUs (AMD EPYC)."]}